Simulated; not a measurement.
{"material": "I4/mmm TiAl₃(101) on Pm-3n W(110)", "family": "joints between two conductors", "design": {"substrate": "W Pm-3n", "film": "TiAl3", "fit": 1}, "method": "One abrupt interface between two stoichiometric slabs in vacuum, at 0 K, with the film strained to the substrate. Indices are on the axes of each space group's standard setting. Each crystal was relaxed beforehand in r²SCAN+rVV10 in VASP. The learned potential PET-MAD ranked its faces and endings, and with D3 chose the arrangement, and but for magnetic metals and some other magnets set the film's thinning and inner displacements and each slab's far face, which DFT holds as they are. r²SCAN+rVV10 in our DFT code (PAW, 480 eV, dipole correction) relaxed up to 6 Å on each side of the interface, and the same atoms of each slab alone, for up to three pairs of endings. The values are those of the pair with the highest work of separation less the cost of its two cuts, which is the potential's less what the bare slabs gain in DFT.", "check_against_measurements": {"summary": "The works were compared with published values for 30 pairs. The 6 pairs of solid elements, whose values rest on estimated surface energies, were 0.27 J/m² off (root mean square), but the 24 of a metal on a carbide, nitride or boride, mostly measured as liquid drops and then raised by 28% (the median by which the solid metals' calculated surface energies exceed their liquids' measured surface tensions), were 1.3 J/m² too high on average, and their differences hardly beat predicting none (1.15 against 1.26 J/m²). The work functions of 41 faces, nearly all of elements, were 0.31 eV off, and 0.11 eV too low on average. Works between other compounds, and the distance, are unchecked. About a fifth of the library was added after this comparison: most of its magnets, ordered alloys and semimetals, every crystal of over 24 atoms, and those with Pr, Nd or a noble gas.", "properties": {"work of separation": {"bar": "missed, with an error in a change of 1.18 J/m², against a bar of 0.45 and 1.44 for predicting no change", "least_change_taken_as_resolved": "1.45 J/m²"}, "contact potential": {"bar": "missed, with an error in a change of 0.41 eV, against a bar of 0.30 and 0.82 for predicting no change", "least_change_taken_as_resolved": "0.45 eV"}}}, "warnings": ["Nothing tests how far the two crystals would react in time, or whether this interface could be grown. Other faces, endings or oxygen contents can give very different values."], "caution": "Some of these results are doubtful; see the notes after them.", "substrate": {"formula": "W", "space_group": "Pm-3n", "lattice_lengths_A": [5.037, 5.037, 5.037], "face": "(110)", "cells_in_the_ending": 1, "outer_planes_before_relaxing": "W, W₂ at 0.9 Å, W₂ at 1.8 Å, W₂ at 2.7 Å (the cut goes through a plane of W₂, and leaves it partly filled, with W)", "bare_work_function_eV": 4.11}, "film": {"formula": "TiAl3", "space_group": "I4/mmm", "lattice_lengths_A": [3.816, 3.816, 8.548], "face": "(101)", "cells_in_the_ending": 1, "outer_planes_before_relaxing": "Al, Ti at 0.9 Å, Al at 1.7 Å, Al at 2.6 Å", "on_the_relaxed_bare_face": "each element's outermost atom lies at a depth of 0.0 Å for Al and 0.8 Å for Ti", "note": "The lattice lengths are the unstrained crystal's, and the bare levels the strained film's.", "bare_work_function_eV": 4.46}, "fit": "4 cells of TiAl₃(101) on 2 of W(110), with [11-1] along [001], in 71.8 Å² and 128 atoms; the film is strained by +2.8% and −2.3% in the plane and +0.3% along its normal", "values": {"work_of_separation_J_per_m2": 5.51, "shortest_distance_across_A": 2.53, "contact_potential_eV": 0.34}, "standard_errors": {}, "definitions": {"work_of_separation_J_per_m2": "The energy to part the interface into two relaxed slabs, with the film still strained.", "shortest_distance_across_A": "The shortest distance between an atom of the substrate and one of the film.", "contact_potential_eV": "The film's work function less the substrate's, on the bare faces that join."}, "search": ["the learned potential PET-MAD, with D3's dispersion, relaxed 48 placings of 4 pairs of endings, and has a work of separation of 5.60 J/m² for this one", "W ends, before relaxing and in one cell of its face, in W, W₂ at 0.9 Å, W₂ at 1.8 Å, W₂ at 2.7 Å (the cut goes through a plane of W₂, and leaves it partly filled, with W)", "TiAl₃ ends, before relaxing and in one cell of its face, in Al, Ti at 0.9 Å, Al at 1.7 Å, Al at 2.6 Å"], "other_endings": ["in the same DFT with W ending in W₂, W₂ at 0.9 Å, W₂ at 1.8 Å, W₂ at 2.7 Å and TiAl₃ ending in Al, Al at 0.9 Å, Ti at 1.7 Å, Al at 2.6 Å, which ranks 0.99 J/m² behind: contact potential −0.78 eV and work of separation 4.35 J/m², with a bare work function of 4.82 eV for W, a bare work function of 4.04 eV for TiAl₃ and Al–W nearest across (its joined cell's furthest atom, of Al, moved 1.83 Å; less sure, for a rearranged joined cell)", "in the same DFT with TiAl₃ ending in Al, Al at 0.9 Å, Ti at 1.7 Å, Al at 2.6 Å, which ranks 1.16 J/m² behind: contact potential −0.07 eV and work of separation 4.36 J/m², with a bare work function of 4.04 eV for TiAl₃ and Al–W nearest across (its joined cell's furthest atom, of Al, moved 1.53 Å; less sure, for a rearranged joined cell)"], "bonding": "shortest distance across 2.53 Å (Al–W, the film's atom first); contacts within 1.17 times their covalent radii and 0.7 Å of both atoms' shortest: Al–W 39.0 per nm² at 2.53–3.02 Å, Ti–W 20.9 per nm² at 2.68–3.21 Å", "structure": {"cell_A": [[5.037, 0.0, 0.0], [0.0, 14.247, 0.0], [0.0, 0.0, 40.96]], "symbols": "W W W W W W W W W W W W W W W W W W W W W W W W W W W W W W W W W W W W W W W W W W W W W W W W W W W W W W W W W W W W W W W W Al Al Ti Al Al Al Ti Al Al Al Ti Al Al Al Ti Al Al Al Ti Al Al Al Ti Al Al Al Ti Al Al Al Ti Al Al Al Ti Al Al Al Ti Al Al Al Ti Al Al Al Ti Al Al Al Ti Al Al Al Ti Al Al Al Ti Al Al Al Ti Al", "substrate_atoms": 64, "positions_from_the_learned_potential_A": [[0.01, 14.07, 6.78], [2.53, 6.5, 7.46], [0.01, 4.25, 7.64], [1.27, 1.75, 8.48], [3.78, 1.75, 8.48], [2.52, 4.45, 9.06], [0.0, 6.2, 9.19], [0.0, 3.55, 10.16], [2.52, 14.22, 10.13], [2.52, 2.7, 11.0], [5.03, 0.86, 11.02], [1.26, 5.33, 11.87], [3.78, 5.33, 11.87], [2.52, 0.89, 12.78], [0.0, 2.67, 12.78], [0.0, 0.0, 13.67], [2.52, 3.56, 13.67], [2.52, 6.23, 14.56], [0.0, 4.45, 14.56], [1.26, 1.78, 15.45], [3.79, 1.78, 15.45], [2.52, 4.44, 16.34], [0.0, 6.23, 16.32], [0.02, 3.56, 17.24], [2.52, 14.24, 17.23], [2.55, 2.63, 18.12], [0.02, 0.92, 18.12], [1.27, 5.32, 18.98], [3.8, 5.33, 18.97], [2.57, 0.83, 19.91], [0.04, 2.72, 19.94], [2.57, 3.53, 20.75], [0.01, 6.94, 6.78], [2.53, 13.63, 7.46], [0.01, 11.38, 7.64], [1.27, 8.88, 8.48], [3.78, 8.88, 8.48], [2.52, 11.57, 9.06], [0.0, 13.32, 9.19], [0.0, 10.67, 10.16], [2.52, 7.1, 10.13], [2.52, 9.83, 11.0], [5.03, 7.99, 11.02], [1.26, 12.46, 11.87], [3.78, 12.46, 11.87], [2.52, 8.01, 12.78], [0.0, 9.79, 12.78], [0.0, 7.12, 13.67], [2.52, 10.69, 13.67], [2.52, 13.36, 14.56], [0.0, 11.58, 14.56], [1.25, 8.91, 15.45], [3.77, 8.91, 15.45], [2.51, 11.58, 16.34], [5.03, 13.36, 16.33], [5.02, 10.69, 17.24], [2.52, 7.12, 17.2], [2.49, 9.82, 18.09], [5.02, 8.02, 18.08], [1.25, 12.45, 18.98], [3.76, 12.46, 19.0], [2.45, 8.02, 19.81], [4.99, 9.76, 19.9], [2.49, 10.63, 20.88], [0.48, 9.14, 34.18], [3.3, 7.97, 33.43], [2.19, 10.49, 32.59], [4.75, 9.46, 31.67], [2.29, 8.42, 30.82], [4.87, 7.37, 29.96], [3.66, 9.9, 29.09], [1.2, 8.87, 28.22], [3.77, 7.82, 27.35], [2.54, 10.39, 26.47], [0.12, 9.29, 25.38], [2.64, 8.38, 24.85], [4.1, 7.08, 23.19], [4.06, 9.64, 22.72], [2.59, 13.16, 21.79], [4.98, 7.14, 20.61], [4.26, 5.58, 34.18], [2.04, 4.41, 33.43], [0.93, 6.93, 32.59], [3.49, 5.9, 31.67], [1.03, 4.85, 30.82], [3.61, 3.81, 29.96], [2.4, 6.34, 29.09], [4.98, 5.31, 28.22], [2.51, 4.26, 27.35], [1.29, 6.76, 26.57], [3.84, 5.74, 25.58], [0.18, 3.65, 24.23], [2.72, 4.09, 23.37], [1.35, 6.18, 24.1], [1.48, 8.48, 22.35], [2.49, 6.0, 21.42], [3.0, 2.02, 34.18], [0.78, 0.85, 33.43], [4.71, 3.37, 32.59], [2.23, 2.34, 31.67], [4.81, 1.29, 30.82], [2.35, 0.25, 29.96], [1.15, 2.78, 29.09], [3.72, 1.75, 28.22], [1.25, 0.7, 27.35], [0.05, 3.26, 26.66], [2.64, 2.29, 25.59], [0.16, 1.2, 24.91], [2.74, 0.14, 24.11], [1.35, 1.83, 22.36], [0.06, 4.69, 21.8], [0.04, 0.07, 20.65], [1.74, 12.7, 34.18], [4.55, 11.54, 33.43], [3.45, 14.05, 32.59], [0.97, 13.02, 31.67], [3.55, 11.98, 30.82], [1.09, 10.93, 29.96], [4.92, 13.46, 29.09], [2.46, 12.44, 28.22], [5.03, 11.39, 27.35], [3.81, 13.87, 26.53], [1.32, 12.85, 25.62], [3.94, 11.82, 24.68], [1.57, 10.96, 23.55], [0.16, 13.61, 23.18], [3.86, 1.8, 22.45], [0.02, 11.81, 21.36]], "relaxed_positions_A": [[0.01, 14.07, 6.78], [2.53, 6.5, 7.46], [0.01, 4.25, 7.64], [1.27, 1.75, 8.48], [3.78, 1.75, 8.48], [2.52, 4.45, 9.06], [0.0, 6.2, 9.19], [0.0, 3.55, 10.16], [2.52, 14.22, 10.13], [2.52, 2.7, 11.0], [5.03, 0.86, 11.02], [1.26, 5.33, 11.87], [3.78, 5.33, 11.87], [2.52, 0.89, 12.78], [0.0, 2.67, 12.78], [0.0, 0.0, 13.67], [2.52, 3.56, 13.67], [2.52, 6.23, 14.56], [0.0, 4.45, 14.56], [1.27, 1.78, 15.45], [3.78, 1.78, 15.45], [2.53, 4.44, 16.35], [-0.0, 6.22, 16.31], [0.02, 3.55, 17.24], [2.53, 14.25, 17.24], [2.55, 2.66, 18.13], [0.02, 0.91, 18.12], [1.26, 5.32, 18.99], [3.79, 5.33, 18.99], [2.59, 0.86, 19.92], [0.04, 2.72, 19.94], [2.57, 3.54, 20.77], [0.01, 6.94, 6.78], [2.53, 13.63, 7.46], [0.01, 11.38, 7.64], [1.27, 8.88, 8.48], [3.78, 8.88, 8.48], [2.52, 11.57, 9.06], [0.0, 13.32, 9.19], [0.0, 10.67, 10.16], [2.52, 7.1, 10.13], [2.52, 9.83, 11.0], [5.03, 7.99, 11.02], [1.26, 12.46, 11.87], [3.78, 12.46, 11.87], [2.52, 8.01, 12.78], [0.0, 9.79, 12.78], [0.0, 7.12, 13.67], [2.52, 10.69, 13.67], [2.52, 13.36, 14.56], [0.0, 11.58, 14.56], [1.25, 8.91, 15.44], [3.77, 8.91, 15.45], [2.51, 11.58, 16.34], [5.04, 13.35, 16.33], [5.02, 10.68, 17.25], [2.51, 7.12, 17.21], [2.48, 9.83, 18.12], [5.02, 8.0, 18.08], [1.26, 12.46, 19.0], [3.77, 12.46, 19.02], [2.43, 7.99, 19.79], [5.0, 9.76, 19.9], [2.51, 10.67, 20.84], [0.46, 9.17, 34.25], [3.27, 8.0, 33.51], [2.16, 10.52, 32.67], [4.73, 9.49, 31.74], [2.26, 8.44, 30.9], [4.84, 7.4, 30.03], [3.64, 9.93, 29.17], [1.18, 8.9, 28.29], [3.75, 7.85, 27.42], [2.52, 10.42, 26.53], [0.09, 9.3, 25.42], [2.6, 8.42, 24.87], [4.07, 7.09, 23.22], [4.03, 9.67, 22.75], [2.62, 13.16, 21.82], [4.95, 7.16, 20.63], [4.24, 5.61, 34.25], [2.01, 4.44, 33.51], [0.9, 6.96, 32.67], [3.47, 5.92, 31.74], [1.0, 4.88, 30.9], [3.58, 3.83, 30.03], [2.38, 6.37, 29.17], [4.96, 5.34, 28.29], [2.49, 4.29, 27.42], [1.27, 6.77, 26.62], [3.81, 5.75, 25.63], [0.18, 3.66, 24.25], [2.74, 4.11, 23.4], [1.33, 6.21, 24.13], [1.47, 8.55, 22.33], [2.45, 6.02, 21.44], [2.98, 2.05, 34.25], [0.75, 0.88, 33.51], [4.68, 3.39, 32.67], [2.21, 2.36, 31.74], [4.78, 1.32, 30.9], [2.32, 0.27, 30.03], [1.12, 2.81, 29.17], [3.7, 1.78, 28.29], [1.23, 0.73, 27.42], [0.04, 3.29, 26.7], [2.63, 2.32, 25.64], [0.16, 1.21, 24.96], [2.74, 0.17, 24.14], [1.36, 1.84, 22.41], [0.03, 4.69, 21.79], [0.05, 0.07, 20.66], [1.72, 12.73, 34.25], [4.53, 11.56, 33.51], [3.42, 14.08, 32.67], [0.95, 13.05, 31.74], [3.52, 12.0, 30.9], [1.06, 10.96, 30.03], [4.9, 13.49, 29.17], [2.44, 12.46, 28.29], [5.01, 11.41, 27.42], [3.8, 13.89, 26.59], [1.31, 12.88, 25.67], [3.94, 11.83, 24.73], [1.56, 10.96, 23.62], [0.18, 13.62, 23.22], [3.87, 1.82, 22.44], [0.04, 11.8, 21.39]], "largest_force_eV_per_A": 0.023}, "notes_on_the_results": {"warnings": ["The joined cell has rearranged, moving an atom of Al in TiAl₃ by 1.9 Å, and another search could end elsewhere."]}, "run_times": ["structure search with the learned potential PET-MAD and D3 (128 atoms): 447 s on 16 vCPUs (AMD EPYC).", "r²SCAN+rVV10 relaxation of a slab in our DFT code, 7 runs (64 to 128 atoms): 76 to 591 s each on 16 vCPUs (AMD EPYC, Intel Xeon).", "r²SCAN+rVV10 single point of a slab in our DFT code, 7 runs (64 to 128 atoms): 22 to 311 s each on 16 vCPUs (AMD EPYC, Intel Xeon)."]}